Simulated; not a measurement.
{"step": "NH2* + O* → NH* + OH*", "face": "Al₃Ti(110)", "about": "Part of a network of reactions for the thermal atomic layer deposition of Al3Ti on itself. The slab was cut from the crystal at rev-vdW-DF2's lattice (a = 3.833, c = 8.610 Å), and is 8.1 Å thick, with its lowest 57% of atoms held and Al outermost. In rev-vdW-DF2 it had the lowest surface energy of 23 endings of 9 low-index faces that aren't polar, each in its smallest cell, at chemical potentials midway between those of the film's equilibria with its two neighbouring solids. In rev-vdW-DF2's tests of this slab with Cl, CO and an adatom, a finer k-mesh than the energies' moved an energy of adsorption by up to 0.03 eV (1.9%), a wider cell (where the site was the same) by 0.007 eV (0.5%), and more held layers by 0.07 eV (4.5%), where the percentages are of those energies' mean size.", "method": "Plane-wave PAW DFT in our DFT code. rev-vdW-DF2 made the structures and vibrations, from starts that learned potentials proposed, and r²SCAN+rVV10, optB88-vdW and RPBE are single points on those structures. optB88-vdW is close kin to rev-vdW-DF2, so their agreement shows little, and RPBE has no dispersion, so it binds large fragments too weakly. A star marks what is adsorbed. Each fragment is alone in its cell on a clean face, where a film that grows is crowded and rough. Energies are electronic, with no zero-point energy unless they say so. The slab is Al66Ti18, with its lowest 48 atoms held, in a cell of 1.40 nm² by 22.5 Å, with a dipole correction. Its k-mesh is 2×2 shifted for structures and 3×3 shifted for energies, which are extrapolated from a Gaussian smearing of 0.2 eV. Each energy had a search for lower electronic states. rev-vdW-DF2's also tested for a magnet, and the other methods have spin only where it found one. Wavenumbers are with the slab held still, so by the reduced mass the stretch of a bond to one of its atoms is too low, by up to about half where that atom is much the lighter. Reactants and products are each at their lowest found, and apart, from runs that aren't among those timed here. Atoms count as bonded within 1.22 times the sum of their covalent radii plus 0.1 Å, and hollows of different stacking aren't told apart.", "search": "The learned potential PET-MAD began 18 scans and 40 guesses with the bonds half made, and refined the lowest, which it also tried at 24 other places. Another learned potential climbed from 32 copies of the lowest tops. DFT tried 1 of the lowest paths, and a lower one may exist. Moves between sites and conformers are taken to be faster than the step. One calculator jumped between all these structures, which is the likely cause of any warning on its trajectory's energy.", "known_errors": ["Against 15 barriers of small molecules on Ru, Rh, Ir and NiAl, derived from measurements (three are those of functionals that match molecular beams, one of them RPBE), the mean absolute error was 0.41 eV (46% of the mean size) in rev-vdW-DF2, 0.50 (55%) in r²SCAN+rVV10, 0.35 (39%) in optB88-vdW and 0.16 (18%) in RPBE. On average rev-vdW-DF2 put the 7 from the gas 0.56 eV (77%) too low, the 5 splittings on the surface 0.29 eV (31%) too low and the 3 recombinations 0.28 eV (22%) too high. In rev-vdW-DF2, 29 differences between them of over 0.2 eV (0.87 on average) were 58% off, and 86% had the right sign. So rev-vdW-DF2 missed our pass mark (0.2 eV and 25%, with differences under 50% off and 85% right in sign). RPBE met it. Trends between faces are barely tested. No measured case had a halogen, a precursor or a large ligand, or was on Mo or a silicide.", "A random 162 steps were searched again on PET-MAD alone, about three times as hard and from another seed. In rev-vdW-DF2 its top was over 0.1 eV lower (about 14% of a typical barrier) in 24, and that much higher in 11. Only 10 of the lower ones were converged saddles that lead to the products, and those were at most 0.5 eV lower.", "As a test of the program alone, VASP made r²SCAN+rVV10 single points on the same structures for 1099 steps of smaller fragments without spin. Its barriers differed from our DFT code's by a mean 0.004 eV (0.6% of their mean size), and by at most 0.03."], "outcome": "The top is a saddle that was converged on DFT's forces, with a negative curvature along its mode. DFT relaxations from its two sides gave the structures before and after it. Those could stop at 0.05 eV/Å, so either may be a shelf and no true minimum.", "top_above_the_reactants_eV": {"rev-vdW-DF2": 0.83, "r²SCAN+rVV10": 0.87, "optB88-vdW": 0.88, "RPBE": 0.97, "range": "0.14 eV, 16% of their mean size (0.05 eV without RPBE)"}, "reaction_energy_eV": {"rev-vdW-DF2": 0.56, "r²SCAN+rVV10": 0.58, "optB88-vdW": 0.58, "RPBE": 0.55, "range": "0.03 eV, 5% of their mean size (0.02 eV without RPBE)", "signs": "agree"}, "rates": {"about": "By transition-state theory, at kT/h over the highest in free energy of the top and the two sides, with no tunnelling, diffusion or count of equivalent paths. Where two fragments meet, a constant is per site, and is to be multiplied by both coverages. The adsorbate's atoms vibrate harmonically on a rigid slab, with imaginary modes and those under 50 cm⁻¹ raised to that, which understates the entropy of what is loosely bound.", "°C": [200, 300, 400], "forward": {"rev-vdW-DF2_zero_point_change_to_the_top_eV": -0.16, "rev-vdW-DF2_prefactor_over_the_top_at_300_°C_per_s": "4.4e+12", "log10_rate_constant_per_s": {"rev-vdW-DF2": [5.5, 6.7, 7.6], "r²SCAN+rVV10": [5.0, 6.4, 7.3], "optB88-vdW": [4.9, 6.3, 7.3], "RPBE": [4.0, 5.5, 6.6], "range": [1.5, 1.2, 1.0], "range_without_RPBE": [0.6, 0.4, 0.3]}}, "backward": {"rev-vdW-DF2_zero_point_change_to_the_top_eV": -0.12, "rev-vdW-DF2_prefactor_over_the_top_at_300_°C_per_s": "3.0e+12", "log10_rate_constant_per_s": {"rev-vdW-DF2": [10.8, 11.1, 11.3], "r²SCAN+rVV10": [10.7, 11.0, 11.2], "optB88-vdW": [10.6, 10.9, 11.2], "RPBE": [9.3, 9.9, 10.3], "range": [1.5, 1.2, 1.0], "range_without_RPBE": [0.2, 0.2, 0.1]}}}, "in_rev-vdW-DF2": {"apart": {"NH2*": "N to 2 Al", "O*": "O to 2 Al and 1 Ti", "NH*": "N to 2 Al and 1 Ti", "OH*": "O to 2 Al"}, "along_the_path": {"before": {"eV_against_the_top_on_the_structures_mesh": -0.96, "parting_N1–H3_Å": 1.03, "forming_H3–O4_Å": 2.76, "bonded": "N to 2 Al; O to 2 Al and 1 Ti"}, "top": {"eV_against_the_top_on_the_structures_mesh": 0.0, "parting_N1–H3_Å": 1.45, "forming_H3–O4_Å": 1.16, "bonded": "N to 2 Al and 1 Ti; O to 2 Al and 1 Ti"}, "after": {"eV_against_the_top_on_the_structures_mesh": -0.33, "parting_N1–H3_Å": 4.45, "forming_H3–O4_Å": 0.98, "bonded": "N to 2 Al and 1 Ti; O to 2 Al"}}, "at_the_top": {"bonds_to_the_slab_Å": {"N1–Al(s)": [1.92, 1.92], "N1–Ti(s)": [2.54], "O4–Al(s)": [1.87, 1.87], "O4–Ti(s)": [2.43]}, "own_bonds_Å": {"N1–H2": 1.03, "H3–O4": 1.16}, "bader_charge_e": -2.55, "bader_charges_e": {"N1": -1.86, "H2": 0.36, "H3": 0.54, "O4": -1.59}, "work_function_eV": {"clean": 4.3, "with_it": 4.01}, "d_band_centre_of_the_bonded_atoms_when_clean_eV": 1.23, "largest_move_of_a_slab_atom_Å": 0.13, "wavenumbers_cm-1": "903i 218 327 426 464 467 641 654 713 1197 1495 3341", "structure_Å": "N1 0.00 0.00 0.91; H2 0.00 -0.06 1.93; H3 0.00 1.45 0.95; O4 0.00 2.60 0.77; Ti(s) 0.00 1.29 -1.28; Al(s) -1.47 -0.88 0.04; Al(s) 1.47 -0.89 0.04; Al(s) 1.48 3.44 0.02; Al(s) -1.48 3.44 0.01"}}, "run_times": ["a search for a fragment's poses with the learned potential PET-MAD (87 atoms): 89 s on 16 vCPUs (AMD EPYC).", "a search for a step's saddles with the learned potential PET-MAD (88 atoms): 1,046 s on 16 vCPUs (Intel Xeon).", "rev-vdW-DF2 search for a saddle and its ends in our DFT code, with the learned potential PET-MAD choosing the steps (88 atoms): 1,301 s on 16 vCPUs (Intel Xeon).", "rev-vdW-DF2 relaxation of a slab in our DFT code (84 atoms): 22 s on 16 vCPUs (AMD EPYC).", "rev-vdW-DF2 single point on a slab in our DFT code, with a search for lower electronic states, 3 runs (84 to 88 atoms): 23 to 547 s each on 16 vCPUs (AMD EPYC, Intel Xeon).", "r²SCAN+rVV10 single point on a slab in our DFT code, with a search for lower electronic states, 2 runs (84 to 88 atoms): 110 to 188 s each on 16 vCPUs (AMD EPYC, Intel Xeon).", "optB88-vdW single point on a slab in our DFT code, with a search for lower electronic states, 2 runs (84 to 88 atoms): 30 to 43 s each on 16 vCPUs (AMD EPYC).", "RPBE single point on a slab in our DFT code, with a search for lower electronic states, 2 runs (84 to 88 atoms): 31 to 42 s each on 16 vCPUs (AMD EPYC, Intel Xeon).", "searches for saddles and their ends with a learned potential, and not DFT (88 atoms): 25 s on one shared H100.", "rev-vdW-DF2 force constants of an adsorbate by finite differences in our DFT code (88 atoms): 245 s on 16 vCPUs (AMD EPYC)."]}